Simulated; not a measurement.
{"formula": "In4Sn2Bi", "space_group": "R-3m", "property": "orbital make-up of the electronic states", "method": {"name": "r²SCAN, with Löwdin's projections of the states", "program": "our DFT code", "known_error": "In our tests on 61 crystals, our DFT code and VASP agreed within 0.05 eV on a centre and 1 point on a share nine times in ten, but another choice of orbitals often changes a share by 10 to 60% of itself, and typically moves a centre by 0.1 eV, or by 0.3 for an early metal's d and 0.7 for a metal's p."}, "notes": ["Our DFT code projects the states on free atoms' orbitals, made orthogonal by Löwdin's method, and our own script averages over energy, so counts and shares are approximate.", "A shell's centre is the mean energy of the middle 80% of its filled states, over all its element's atoms, and its marks are the means around their 10% and 90% points. Its count includes its share of the bonds, so a formally empty shell has one too.", "Energies are from the Fermi level, and states are counted down to −17 eV. A shell may have gaps between its marks, so its centre is a mean and needn't be a level. Weight in a distant band can pull a mark far out, and the centre too.", "Densities of states are of both spins, and are converged to about 5%, except beside narrow peaks and in dips. Those at the Fermi level are averaged over about 0.1 eV, so beside a steep edge they take in its tail.", "The rest of the states lies in shells that aren't named, such as most elements' outer s, or in no orbital, as between the atoms.", "These states are calculated without spin–orbit coupling, which would split Bi 6p, In 5p and Sn 5p.", "The remaining notes are on the crystal's structure and ground state.", "r²SCAN puts grey tin, the reference for Sn, about 0.1 eV per atom too far below white tin, the metal (against the real difference in Mehl et al., arXiv:2010.07168). So a metal's formation energy can be about 0.1 eV too high for each Sn atom, as our fit to measured intermetallics also finds, with a wide scatter. That changes its energy above the hull only where elemental Sn is a competing phase."], "values": {"filled_shells": {"In 5s": {"electrons_per_atom": 1.4, "centre_eV": -4.44, "lower_mark_eV": -8.1, "upper_mark_eV": -1.0}, "In 5p": {"electrons_per_atom": 1.7, "centre_eV": -3.78, "lower_mark_eV": null, "upper_mark_eV": -0.6}, "Sn 5s": {"electrons_per_atom": 1.7, "centre_eV": -6.45, "lower_mark_eV": -9.8, "upper_mark_eV": -1.8}, "Sn 5p": {"electrons_per_atom": 2.2, "centre_eV": -3.18, "lower_mark_eV": -7.9, "upper_mark_eV": -0.5}, "Bi 6s": {"electrons_per_atom": 1.9, "centre_eV": -10.79, "lower_mark_eV": -12.9, "upper_mark_eV": -5.1}, "Bi 6p": {"electrons_per_atom": 3.0, "centre_eV": -2.91, "lower_mark_eV": -7.1, "upper_mark_eV": -0.6}}, "states_at_the_fermi_level_per_eV_per_atom": 0.45, "mean_states_per_eV_per_atom_in_ranges_from_the_fermi_level": {"−1.5 to 0 eV": 0.46, "−0.3 to 0 eV": 0.47, "0 to 0.3 eV": 0.48, "0 to 1.5 eV": 0.52}, "shares_at_the_fermi_level_percent": {"In 5p": 33, "Sn 5p": 26, "In 5s": 17, "Bi 6p": 16, "Sn 5s": 4, "Bi 6s": 1, "the rest": 3}, "states_at_the_fermi_level_per_eV_per_atom_of_its_element": {"In 5s": 0.13, "In 5p": 0.26, "Sn 5s": 0.069, "Sn 5p": 0.41, "Bi 6s": 0.033, "Bi 6p": 0.5}}, "structure": {"cell": {"a": 3.392, "c": 58.271}, "sites": [["In", "6c", 0, 0, 0.1439], ["In", "6c", 0, 0, 0.2832], ["Sn", "6c", 0, 0, 0.4308], ["Bi", "3a", 0, 0, 0]], "relaxed_in": "r²SCAN", "starting_structure": "a calculated one from the Alexandria database"}, "ground_state": {"method": "r²SCAN", "program": "our DFT code", "energy_above_hull_meV_per_atom": 132, "magnetic_order": "none"}, "notes_on_the_results": {"notes": ["Part of In 5p lies far down, among the s bands, which pull its lower mark down to −8.8 eV, so that isn't given as a value.", "Within 1.5 eV of the Fermi level the density of states, per eV and atom and averaged over about 0.1 eV, is highest (0.57) at +0.65 eV. Within 1.5 eV of the Fermi level it is lowest (0.44) at −1.35 eV."]}, "run_times": {"this_property": ["Our DFT code, r²SCAN single point with density of states (7 atoms, 12×12×12 k-mesh, 22×22×22 k-mesh for the density of states): 63 s on 16 vCPUs (AMD EPYC)."]}}